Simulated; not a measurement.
{"formula": "Ti2NiIr2CuAl2", "space_group": "P-4m2", "property": "orbital make-up of the electronic states", "method": {"name": "r²SCAN, with Löwdin's projections of the states", "program": "our DFT code", "known_error": "In our tests on 61 crystals, our DFT code and VASP agreed within 0.05 eV on a centre and 1 point on a share nine times in ten, but another choice of orbitals often changes a share by 10 to 60% of itself, and typically moves a centre by 0.1 eV, or by 0.3 for an early metal's d and 0.7 for a metal's p."}, "notes": ["Our DFT code projects the states on free atoms' orbitals, made orthogonal by Löwdin's method, and our own script averages over energy, so counts and shares are approximate.", "A shell's centre is the mean energy of the middle 80% of its filled states, over all its element's atoms, and its marks are the means around their 10% and 90% points. Its count includes its share of the bonds, so a formally empty shell has one too.", "Energies are from the Fermi level, and states are counted down to −12 eV, or −17 for Ti 3d and Al 3p. A shell may have gaps between its marks, so its centre is a mean and needn't be a level. Weight in a distant band can pull a mark far out, and the centre too.", "Densities of states are of both spins, and are converged to about 5%, except beside narrow peaks and in dips. Those at the Fermi level are averaged over about 0.1 eV, so beside a steep edge they take in its tail.", "The rest of the states lies in shells that aren't named, such as most elements' outer s, or in no orbital, as between the atoms. Most metals' empty p shells aren't projected on, so their neighbours' counts and shares take in part of that weight.", "These states are calculated without spin–orbit coupling, which would split Ir 5d."], "caution": "The crystal's structure or ground state is in some doubt; see the notes after the results.", "structure": {"cell": {"a": 4.263, "c": 6.045}, "sites": [["Ti", "2g", 0, 0.5, 0.2478], ["Ni", "1a", 0, 0, 0], ["Ir", "1b", 0.5, 0.5, 0], ["Ir", "1d", 0, 0, 0.5], ["Cu", "1c", 0.5, 0.5, 0.5], ["Al", "2g", 0, 0.5, 0.7507]], "relaxed_in": "r²SCAN", "starting_structure": "a calculated one from the Open Quantum Materials Database"}, "values": {"filled_shells": {"Ti 3d": {"electrons_per_atom": 2.9, "centre_eV": -2.7, "lower_mark_eV": -5.6, "upper_mark_eV": -0.4}, "Ni 3d": {"electrons_per_atom": 8.8, "centre_eV": -2.65, "lower_mark_eV": -4.2, "upper_mark_eV": -1.3}, "Ir 5d": {"electrons_per_atom": 8.1, "centre_eV": -3.59, "lower_mark_eV": -5.4, "upper_mark_eV": -1.8}, "Cu 3d": {"electrons_per_atom": 9.7, "centre_eV": -3.58, "lower_mark_eV": -4.7, "upper_mark_eV": -2.3}, "Al 3p": {"electrons_per_atom": 2.6, "centre_eV": -3.97, "lower_mark_eV": -6.7, "upper_mark_eV": -0.8}}, "states_at_the_fermi_level_per_eV_per_atom": 0.4, "mean_states_per_eV_per_atom_in_ranges_from_the_fermi_level": {"−1.5 to 0 eV": 0.46, "−0.3 to 0 eV": 0.46, "0 to 0.3 eV": 0.4, "0 to 1.5 eV": 0.58}, "shares_at_the_fermi_level_percent": {"Ti 3d": 47, "Al 3p": 15, "Ir 5d": 15, "Cu 3d": 9, "Ni 3d": 5, "the rest": 9}, "states_at_the_fermi_level_per_eV_per_atom_of_its_element": {"Ti 3d": 0.76, "Ni 3d": 0.17, "Ir 5d": 0.24, "Cu 3d": 0.28, "Al 3p": 0.25}}, "ground_state": {"method": "r²SCAN", "program": "our DFT code", "energy_above_hull_meV_per_atom": 0, "magnetic_order": "antiferromagnetic"}, "notes_on_the_results": {"notes": ["Within 1.5 eV of the Fermi level the density of states, per eV and atom and averaged over about 0.1 eV, is highest (1.16) at the upper end of that range. Within 1.5 eV of the Fermi level it is lowest (0.091) at +0.80 eV.", "The remaining notes are on the crystal's structure and ground state.", "Only some starts reach its moments, and DFT often gives such a metal moments that the real one lacks, so this one's may not be real."]}, "run_times": {"this_property": ["Our DFT code, r²SCAN single point with density of states (16 atoms, 200 k-points, 1,600-point k-mesh for the density of states, spin-polarised): 2.1 min on 16 vCPUs (AMD EPYC)."]}}